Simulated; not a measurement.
{"formula": "AuGa2", "space_group": "Fm-3m", "property": "Bader charges", "method": {"name": "r²SCAN, with Bader's analysis of the density", "program": "our DFT code", "known_error": "In our tests on over 100 crystals, our DFT code's and VASP's mean charges of an element differed by 0.01 e in the median, and by about 0.3 e at most, in perchlorates, where our DFT code's match a calculation with all the electrons."}, "notes": ["A Bader charge is not an oxidation state: in a salt it's usually smaller, and in an alloy it also counts how the atoms share the space.", "Our own script averages the atoms' charges, and gives any maximum of the density on a bond between two like atoms of a non-metal or metalloid to those atoms.", "Electrons between the atoms, as in an electride, count as an atom's unless the density has a maximum there.", "The values leave out spin–orbit coupling."], "values": {"mean_charges_e": {"Au": -1.14, "Ga": 0.57}, "mean_basin_volumes_Å3": {"Au": 24.5, "Ga": 16.1}}, "structure": {"cell": {"a": 6.099}, "sites": [["Au", "4a", 0, 0, 0], ["Ga", "8c", 0.25, 0.25, 0.25]], "relaxed_in": "r²SCAN", "starting_structure": "a measured one from the Crystallography Open Database"}, "ground_state": {"method": "r²SCAN", "program": "our DFT code", "energy_above_hull_meV_per_atom": 0, "magnetic_order": "none"}, "run_times": {"this_property": ["Our DFT code, r²SCAN single point with Bader charges (3 atoms, 16×16×16 k-mesh): 4 s on 4 vCPUs (AMD EPYC)."]}}